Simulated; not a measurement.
{"formula": "Sr6N3Cl2F", "space_group": "P-3m1", "property": "Bader charges", "method": {"name": "r²SCAN, with Bader's analysis of the density", "program": "our DFT code", "known_error": "In our tests on over 100 crystals, our DFT code's and VASP's mean charges of an element differed by 0.01 e in the median, and by about 0.3 e at most, in perchlorates, where our DFT code's match a calculation with all the electrons."}, "notes": ["A Bader charge is not an oxidation state: in a salt it's usually smaller, and in an alloy it also counts how the atoms share the space.", "Our own script averages the atoms' charges, and gives any maximum of the density on a bond between two like atoms of a non-metal or metalloid to those atoms.", "The remaining notes are on the crystal's structure and ground state.", "The gap in r²SCAN is typically 20 to 30% too narrow, by our tests."], "structure": {"cell": {"a": 3.851, "c": 20.164}, "sites": [["Sr", "2c", 0, 0, 0.284], ["Sr", "2d", "1/3", "2/3", 0.0669], ["Sr", "2d", "1/3", "2/3", 0.5822], ["N", "1a", 0, 0, 0], ["N", "2d", "1/3", "2/3", 0.3508], ["Cl", "2d", "1/3", "2/3", 0.8245], ["F", "1b", 0, 0, 0.5]], "relaxed_in": "r²SCAN", "starting_structure": "a calculated one, made by putting other elements into a structure from the Materials Project or the Crystallography Open Database and relaxing it with the learned potential PET-OMat"}, "values": {"mean_charges_e": {"Sr": 1.44, "N": -2.01, "Cl": -0.87, "F": -0.91}, "mean_basin_volumes_Å3": {"Sr": 18.8, "N": 22.1, "Cl": 31.2, "F": 17.3}}, "ground_state": {"method": "r²SCAN", "program": "our DFT code", "energy_above_hull_meV_per_atom": 3, "magnetic_order": "none"}, "run_times": {"this_property": ["Our DFT code, r²SCAN single point with Bader charges (12 atoms, 200 k-points): 23 s on 4 vCPUs (Intel Xeon)."]}}